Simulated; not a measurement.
{"step": "SiC* → C* + Si*", "face": "CoAl(110)", "about": "Part of a survey of atoms and small clusters of C, B, Si and P, some with N or O, which a precursor or co-reactant might leave in the thermal atomic layer deposition of CoAl on itself. The slab was cut from the crystal at rev-vdW-DF2's lattice (a = 2.839 Å), and is 6.2 Å thick, with its lowest 50% of atoms held and Al and Co outermost. It's the face that NiAl and RhAl have lowest in rev-vdW-DF2, and its surface energy is 5% above that of CoAl's own lowest, (210), at the middle of the film's range of chemical potentials. In rev-vdW-DF2's tests of this slab with Cl, CO and an adatom, a finer k-mesh than the energies' moved an energy of adsorption by up to 0.02 eV (0.8%), a wider cell (where the site was the same) by 0.006 eV (0.3%), and more held layers by 0.04 eV (1.9%), where the percentages are of those energies' mean size. The clean slab has no moment in rev-vdW-DF2, but r²SCAN+rVV10 has a magnetic state that is 41 meV an atom lower, which isn't used.", "method": "Plane-wave PAW DFT in our DFT code. rev-vdW-DF2 made the structures and vibrations, from starts that learned potentials proposed, and r²SCAN+rVV10, optB88-vdW and RPBE are single points on those structures. optB88-vdW is close kin to rev-vdW-DF2, so their agreement shows little, and RPBE has no dispersion, so it binds large fragments too weakly. A star marks what is adsorbed. Each fragment is alone in its cell on a clean face, where a film that grows is crowded and rough. Energies are electronic, with no zero-point energy unless they say so. The slab is Al32Co32, with its lowest 32 atoms held, in a cell of 0.91 nm² by 22.5 Å, with a dipole correction. Its k-mesh is 2×2 shifted for structures and 3×3 shifted for energies, which are extrapolated from a Gaussian smearing of 0.2 eV. Each energy had a search for lower electronic states. rev-vdW-DF2's also tested for a magnet, and the other methods have spin only where it found one. Wavenumbers are with the slab held still, so by the reduced mass the stretch of a bond to one of its atoms is too low, by up to about half where that atom is much the lighter. Reactants and products are each at their lowest found, and apart, from runs that aren't among those timed here. Atoms count as bonded within 1.22 times the sum of their covalent radii plus 0.1 Å, and hollows of different stacking aren't told apart.", "search": "The learned potential PET-MAD began 18 scans and 40 guesses with the bonds half made, and refined the lowest, which it also tried at 24 other places. Another learned potential climbed from 32 copies of the lowest tops. DFT tried 2 of the lowest paths, and a lower one may exist. Moves between sites and conformers are taken to be faster than the step. One calculator jumped between all these structures, which is the likely cause of any warning on its trajectory's energy.", "known_errors": ["Against 15 barriers of small molecules on Ru, Rh, Ir and NiAl, derived from measurements (three are those of functionals that match molecular beams, one of them RPBE), the mean absolute error was 0.41 eV (46% of the mean size) in rev-vdW-DF2, 0.50 (55%) in r²SCAN+rVV10, 0.35 (39%) in optB88-vdW and 0.16 (18%) in RPBE. On average rev-vdW-DF2 put the 7 from the gas 0.56 eV (77%) too low, the 5 splittings on the surface 0.29 eV (31%) too low and the 3 recombinations 0.28 eV (22%) too high. In rev-vdW-DF2, 29 differences between them of over 0.2 eV (0.87 on average) were 58% off, and 86% had the right sign. So rev-vdW-DF2 missed our pass mark (0.2 eV and 25%, with differences under 50% off and 85% right in sign). RPBE met it. Trends between faces are barely tested. No measured case had a halogen, a precursor or a large ligand, or was on Mo or a silicide.", "No measured case had B, Si, P, a bare cluster or a C–C scission, and the error in an energy of formation grows with each atom.", "A random 162 steps were searched again on PET-MAD alone, about three times as hard and from another seed. In rev-vdW-DF2 its top was over 0.1 eV lower (about 14% of a typical barrier) in 24, and that much higher in 11. Only 10 of the lower ones were converged saddles that lead to the products, and those were at most 0.5 eV lower.", "As a test of the program alone, VASP made r²SCAN+rVV10 single points on the same structures for 1099 steps of smaller fragments without spin. Its barriers differed from our DFT code's by a mean 0.004 eV (0.6% of their mean size), and by at most 0.03."], "outcome": "The top is a saddle that was converged on DFT's forces, with a negative curvature along its mode. DFT relaxations from its two sides gave the structures before and after it. Those could stop at 0.05 eV/Å, so either may be a shelf and no true minimum.", "top_above_the_reactants_eV": {"rev-vdW-DF2": 0.37, "r²SCAN+rVV10": 0.39, "optB88-vdW": 0.42, "RPBE": 0.41, "range": "0.05 eV, 13% of their mean size (0.05 eV without RPBE)"}, "reaction_energy_eV": {"rev-vdW-DF2": -0.78, "r²SCAN+rVV10": -0.94, "optB88-vdW": -0.73, "RPBE": -0.57, "range": "0.37 eV, 49% of their mean size (0.21 eV without RPBE)", "signs": "agree"}, "rates": {"about": "By transition-state theory, at kT/h over the highest in free energy of the top and the two sides, with no tunnelling, diffusion or count of equivalent paths. Where two fragments meet, a constant is per site, and is to be multiplied by both coverages. The adsorbate's atoms vibrate harmonically on a rigid slab, with imaginary modes and those under 50 cm⁻¹ raised to that, which understates the entropy of what is loosely bound.", "°C": [200, 300, 400], "forward": {"rev-vdW-DF2_zero_point_change_to_the_top_eV": -0.03, "rev-vdW-DF2_prefactor_over_the_top_at_300_°C_per_s": "4.9e+12", "log10_rate_constant_per_s": {"rev-vdW-DF2": [9.0, 9.7, 10.2], "r²SCAN+rVV10": [8.8, 9.5, 10.0], "optB88-vdW": [8.5, 9.2, 9.8], "RPBE": [8.6, 9.3, 9.9], "range": [0.5, 0.5, 0.4], "range_without_RPBE": [0.5, 0.5, 0.4]}}, "backward": {"rev-vdW-DF2_zero_point_change_to_the_top_eV": -0.05, "rev-vdW-DF2_prefactor_over_the_top_at_300_°C_per_s": "1.3e+13", "log10_rate_constant_per_s": {"rev-vdW-DF2": [1.3, 3.4, 4.9], "r²SCAN+rVV10": [-0.5, 1.9, 3.6], "optB88-vdW": [1.3, 3.4, 4.9], "RPBE": [3.1, 4.9, 6.2], "range": [3.6, 3.0, 2.6], "range_without_RPBE": [1.8, 1.5, 1.3]}}}, "in_rev-vdW-DF2": {"apart": {"SiC*": "C to 1 Al and 2 Co; Si to 2 Al and 1 Co", "C*": "C to 3 Al and 2 Co", "Si*": "Si to 2 Al and 2 Co"}, "along_the_path": {"before": {"eV_against_the_top_on_the_structures_mesh": -0.31, "parting_C1–Si2_Å": 1.83, "bonded": "C to 2 Al and 2 Co; Si to 1 Co"}, "top": {"eV_against_the_top_on_the_structures_mesh": 0.0, "parting_C1–Si2_Å": 2.39, "bonded": "C to 2 Al and 2 Co; Si to 2 Al and 2 Co"}, "after": {"eV_against_the_top_on_the_structures_mesh": -1.01, "parting_C1–Si2_Å": 3.51, "bonded": "C to 3 Al and 2 Co; Si to 2 Al and 2 Co"}}, "at_the_top": {"bonds_to_the_slab_Å": {"C1–Co(s)": [1.77, 1.78], "C1–Al(s)": [2.33, 2.33], "Si2–Co(s)": [2.29, 2.41], "Si2–Al(s)": [2.79, 2.79]}, "own_bonds_Å": {"C1–Si2": 2.39}, "bader_charge_e": -0.95, "bader_charges_e": {"C1": -1.13, "Si2": 0.18}, "work_function_eV": {"clean": 5.0, "with_it": 5.15}, "d_band_centre_of_the_bonded_atoms_when_clean_eV": -0.72, "largest_move_of_a_slab_atom_Å": 0.25, "wavenumbers_cm-1": "139i 117 241 281 457 619", "structure_Å": "C1 0.00 0.00 0.99; Si2 1.31 1.85 1.75; Al(s) -1.83 1.08 0.03; Al(s) 1.63 -1.36 0.03; Co(s) -0.83 -1.18 -0.05; Co(s) 0.71 1.00 -0.30; Al(s) -0.20 3.37 -0.04; Al(s) 3.25 0.93 -0.04; Co(s) 2.23 3.16 -0.05"}}, "run_times": ["a search for a fragment's poses with the learned potential PET-MAD (66 atoms): 107 s on 16 vCPUs (AMD EPYC).", "a search for a step's saddles with the learned potential PET-MAD (66 atoms): 641 s on 16 vCPUs (Intel Xeon).", "rev-vdW-DF2 search for a saddle and its ends in our DFT code, with the learned potential PET-MAD choosing the steps (66 atoms): 295 s on 16 vCPUs (AMD EPYC).", "rev-vdW-DF2 relaxation of a slab in our DFT code (64 atoms): 17 s on 16 vCPUs (AMD EPYC).", "rev-vdW-DF2 single point on a slab in our DFT code, with a search for lower electronic states, 3 runs (64 to 66 atoms): 11 to 208 s each on 16 vCPUs (AMD EPYC).", "r²SCAN+rVV10 single point on a slab in our DFT code, with a search for lower electronic states, 2 runs (64 to 66 atoms): 62 to 70 s each on 16 vCPUs (AMD EPYC).", "optB88-vdW single point on a slab in our DFT code, with a search for lower electronic states, 2 runs (64 to 66 atoms): 23 to 129 s each on 16 vCPUs (AMD EPYC, Intel Xeon).", "RPBE single point on a slab in our DFT code, with a search for lower electronic states, 2 runs (64 to 66 atoms): 15 to 28 s each on 16 vCPUs (AMD EPYC, Intel Xeon).", "searches for saddles and their ends with a learned potential, and not DFT (66 atoms): 10 s on one shared H100.", "rev-vdW-DF2 force constants of an adsorbate by finite differences in our DFT code (66 atoms): 135 s on 16 vCPUs (Intel Xeon)."]}